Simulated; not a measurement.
{"formula": "Ni3RhPt2", "space_group": "P4/mmm", "property": "magnetic moments under pressure", "method": {"name": "r²SCAN, from cells of slightly less and more volume with the shape and atoms relaxed, at 0 K", "program": "dft", "known_error": "In our tests of r²SCAN on three strongly magnetic metals, the net moment's fall with pressure was within 12% of the measured one in two of them, but three times too small in YFe₂, and in 29 crystals whose d ln m/d ln V was 1 or more, another meta-GGA found no magnetic order in half, and typically differed by a factor of two in the rest."}, "notes": ["The values leave out spin–orbit coupling.", "The remaining notes are on the crystal's structure and ground state.", "The magnetic orders were compared without spin–orbit coupling, which is strong on Rh, and can change which is lowest.", "r²SCAN can give a metal moments that are too large, or that the real one lacks, and can choose the wrong order."], "values": {"log_moment_slope_with_log_volume": 0.76, "hydrostatic_bulk_modulus_GPa": 234}, "structure": {"cell": {"a": 2.682, "c": 10.769}, "sites": [["Ni", "1a", 0, 0, 0], ["Ni", "2g", 0, 0, 0.3375], ["Rh", "1d", 0.5, 0.5, 0.5], ["Pt", "2h", 0.5, 0.5, 0.1669]], "relaxed_in": "r²SCAN", "starting_structure": "a calculated one from the Alexandria database"}, "ground_state": {"method": "r²SCAN", "program": "dft", "energy_above_hull_meV_per_atom": 21, "magnetic_order": "ferromagnetic"}, "notes_on_the_results": {"notes": ["With 2% less and more volume (steps of 0.02 in ln V), and the shape and atoms relaxed, in the same magnetic order, the pressure changes by +4.91 and −4.43 GPa, which is a bulk modulus of 234 GPa. Each 1% of volume changes a by 0.30% and c by 0.40%.", "The integral of the spin density's size, which is 0.85 μB per atom, changes by −1.55% when squeezed and by +1.47% when stretched, so d ln m/d ln V is 0.76. The net moment changes by −0.054 and +0.052 μB per formula unit."]}, "run_times": {"this_property": ["r²SCAN relaxation in a fixed cell, 7 runs (6 atoms, 1,176 k-points, spin-polarised): from 10 s to 31 s (both of those: 1 step) on 16 vCPUs, summing to 1.9 min."]}}